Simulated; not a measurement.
{"formula": "Na2LiGaAs2", "space_group": "Cmce", "property": "Bader charges", "method": {"name": "r²SCAN, with Bader's analysis of the density", "program": "our DFT code", "known_error": "In our tests on over 100 crystals, our DFT code's and VASP's mean charges of an element differed by 0.01 e in the median, and by about 0.3 e at most, in perchlorates, where our DFT code's match a calculation with all the electrons."}, "notes": ["A Bader charge is not an oxidation state: in a salt it's usually smaller, and in an alloy it also counts how the atoms share the space.", "Our own script averages the atoms' charges, and gives any maximum of the density on a bond between two like atoms of a non-metal or metalloid to those atoms.", "The remaining notes are on the crystal's structure and ground state.", "The gap in r²SCAN is typically 20 to 30% too narrow, by our tests."], "structure": {"cell": {"a": 12.007, "b": 13.967, "c": 5.879}, "sites": [["Na", "8e", 0.25, 0.1774, 0.25], ["Na", "8f", 0, 0.1758, 0.7204], ["Li", "8d", 0.3805, 0, 0], ["Ga", "8d", 0.1317, 0, 0], ["As", "8e", 0.25, 0.3931, 0.25], ["As", "8f", 0, 0.1065, 0.2176]], "relaxed_in": "r²SCAN", "starting_structure": "a measured one from the Crystallography Open Database"}, "values": {"mean_charges_e": {"Na": 0.83, "Li": 0.86, "Ga": 0.53, "As": -1.53}, "mean_basin_volumes_Å3": {"Na": 10.3, "Li": 3.6, "Ga": 17.0, "As": 41.1}}, "ground_state": {"method": "r²SCAN", "program": "our DFT code", "energy_above_hull_meV_per_atom": 0, "magnetic_order": "none"}, "run_times": {"this_property": ["Our DFT code, r²SCAN single point with Bader charges (24 atoms, 72 k-points): 45 s on 4 vCPUs (AMD EPYC)."]}}